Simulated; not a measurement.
{"formula": "Na3NpO4(OH)2·2H2O", "space_group": "P2_1/c", "property": "a calculation that gave no result", "of": {"calculation": "Bader's analysis"}, "method": {"name": "Bader's analysis, for the crystal as relaxed in r²SCAN", "program": "dft"}, "notes": ["The remaining notes are on the crystal's structure and ground state.", "Where empty 5f levels set the gap, that in r²SCAN can be far narrower than a hybrid functional's, and we haven't tested it against measurement.", "With spin–orbit coupling a gap in r²SCAN is usually too narrow, so it needn't be nearer the real one than the gap without."], "structure": {"cell": {"a": 7.804, "b": 7.725, "c": 6.798, "beta": 113}, "sites": [["Na", "2a", 0, 0, 0], ["Na", "4e", 0.3599, 0.1779, 0.9035], ["Np", "2c", 0, 0, 0.5], ["O", "4e", 0.1231, 0.2154, 0.5424], ["O", "4e", 0.158, 0.561, 0.2832], ["O", "4e", 0.2258, 0.5914, 0.8725], ["O", "4e", 0.474, 0.0526, 0.2484], ["H", "4e", 0.2098, 0.7152, 0.8406], ["H", "4e", 0.3807, -0.008, 0.2913], ["H", "4e", 0.4121, 0.5669, 0.1202]], "relaxed_in": "r²SCAN", "starting_structure": "a measured one from the Crystallography Open Database"}, "ground_state": {"method": "r²SCAN", "program": "dft", "energy_above_hull_meV_per_atom": 5, "magnetic_order": "none"}, "notes_on_the_results": {"notes": ["The DFT code has no result, since this run didn't finish."]}, "run_times": {"this_calculation": ["r²SCAN single point with Bader charges, stopped by an error, 3 runs (36 atoms, 96 k-points): 92 s to 2.1 min each on 16 vCPUs (AMD EPYC), summing to 5.3 min."]}}